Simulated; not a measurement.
{"formula": "La2Rh3CuSn4", "space_group": "P-4m2", "property": "relaxed structure and formation energy", "method": {"name": "r²SCAN", "program": "dft", "known_error": "On alloys and other crystals with few anions or none in our tests, it missed measured formation enthalpies by 0.05 eV per atom and volumes by 1.5% on average. Its competing phases and elements may have used any of our builds. Put on one zero, their energies agreed within 0.13 meV per atom in nine of ten, but about one magnetic run in fifty ended in another state."}, "notes": ["A learned potential took the relaxation's first steps, and DFT finished it. No distortion of lower symmetry was looked for, except any that an order of spins or orbitals brings, so the crystal may be unstable against one.", "The values with spin–orbit coupling rest on a further run, with no atom moved. All the others leave it out.", "The hull is built from a list of measured and predicted phases of these elements, in the same method. Most of those were relaxed by a learned potential and then loosely by DFT, which in a few left the potential's cell as it was.", "In our tests the cohesive energies of 22 transition metals missed by 0.4 eV per atom on average, and a compound carries its elements' errors in proportion.", "The states at the Fermi level are averaged over about 0.1 eV.", "A label such as Rh1 counts that element's sites, in the structure's order.", "The formation energy is relative to double hcp La, fcc Rh, fcc Cu and grey Sn.", "Our list of phases has no other structure of this formula, so none was compared.", "r²SCAN puts grey tin, the reference for Sn, about 0.1 eV per atom too far below white tin, the metal (against the real difference in Mehl et al., arXiv:2010.07168). So a metal's formation energy can be about 0.1 eV too high for each Sn atom, as our fit to measured intermetallics also finds, with a wide scatter. That changes its energy above the hull only where elemental Sn is a competing phase."], "structure": {"cell": {"a": 4.593, "c": 10.378}, "sites": [["La", "2g", 0, 0.5, 0.2429], ["Rh", "1a", 0, 0, 0], ["Rh", "2g", 0, 0.5, 0.6271], ["Cu", "1b", 0.5, 0.5, 0], ["Sn", "1c", 0.5, 0.5, 0.5], ["Sn", "1d", 0, 0, 0.5], ["Sn", "2g", 0, 0.5, 0.8755]], "relaxed_in": "r²SCAN", "before_relaxation": {"source": "a calculated one from the Alexandria database", "space_group": "P-4m2", "cell": {"a": 4.627, "c": 10.448}, "sites": [["La", "2g", 0, 0.5, 0.2449], ["Rh", "1a", 0, 0, 0], ["Rh", "2g", 0, 0.5, 0.6282], ["Cu", "1b", 0.5, 0.5, 0], ["Sn", "1c", 0.5, 0.5, 0.5], ["Sn", "1d", 0, 0, 0.5], ["Sn", "2g", 0, 0.5, 0.8765]]}}, "values": {"formation_energy_eV_per_atom": -0.717, "energy_above_hull_meV_per_atom": 27, "cohesive_energy_eV_per_atom": 4.83, "band_gap_eV": 0.0, "states_at_fermi_level_per_eV_per_atom": 0.67, "unenhanced_sommerfeld_coefficient_mJ_per_K2_per_mol_of_atoms": 1.57, "density_g_per_cm3": 8.53, "volume_Å3_per_atom": 21.9, "magnetic_order": "none", "formation_energy_with_spin_orbit_eV_per_atom": -0.715, "band_gap_with_spin_orbit_eV": 0.0, "states_at_fermi_level_with_spin_orbit_per_eV_per_atom": 0.67, "dimensions_of_bonding": 3, "is_polar": false, "nearest_neighbours_Å": {"Rh–Sn": 2.58, "Cu–Sn": 2.64, "La–Rh": 3.41}, "neighbours": {"La": "6 Rh (2 at 3.41 and 4 at 3.52 Å), 2 Cu at 3.41 Å and 8 Sn (4 at 3.47 and 4 at 3.52 Å) [1 more Sn at 3.81 Å]", "Rh1": "4 Sn at 2.64 Å, 4 Cu at 3.25 Å and 4 La at 3.41 Å", "Rh2": "5 Sn (1 at 2.58 and 4 at 2.65 Å) and 4 La at 3.52 Å", "Cu": "4 Sn at 2.64 Å, 4 Rh at 3.25 Å and 4 La at 3.41 Å", "Sn1 and Sn2": "4 Rh at 2.65 Å, 4 Sn at 3.25 Å and 4 La at 3.52 Å", "Sn3": "3 Rh (1 at 2.58 and 2 at 2.64 Å), 2 Cu at 2.64 Å and 4 La at 3.47 Å [1 more La at 3.81 Å]"}, "lowest_mixture_of_other_formulas": [{"formula": "LaRh2Sn2", "space_group": "P4/nmm", "share_of_atoms": 0.5, "formation_energy_eV_per_atom": -0.813, "structure_is_from": "OQMD"}, {"formula": "LaRhSn2", "space_group": "Cmcm", "share_of_atoms": 0.4, "formation_energy_eV_per_atom": -0.844, "structure_is_from": "the Materials Project"}, {"formula": "Cu", "share_of_atoms": 0.1}], "energy_above_that_mixture_meV_per_atom": 27}, "notes_on_the_results": {"notes": ["No lower state came from starting with parallel or opposed spins."]}, "run_times": {"relaxation_and_ground_state": ["The learned potential PET-MAD, first guess at the structure, which DFT may not use (10 atoms): 14 s on 4 vCPUs (AMD EPYC).", "r²SCAN single point, 8 runs: from 14 s (10 atoms, 144 k-points, light settings) to 70 s (20 atoms, 72 k-points, spin-polarised, light settings) on 4 vCPUs (AMD EPYC), summing to 4.5 min.", "r²SCAN single point (20 atoms, 72 k-points, spin-polarised, light settings): 26 s on 16 vCPUs (AMD EPYC).", "r²SCAN relaxation (10 atoms, 192 k-points, 5 steps): 14 s on 16 vCPUs (AMD EPYC).", "r²SCAN single point with band energies (10 atoms, 196 k-points, bands at 121 k-points): 14 s on 16 vCPUs (AMD EPYC).", "r²SCAN single point with density of states (10 atoms, 147 k-points, 1,176-point k-mesh for the density of states): 18 s on 16 vCPUs (AMD EPYC).", "r²SCAN+SOC single point with density of states (10 atoms, 147 k-points, 1,176-point k-mesh for the density of states): 49 s on 16 vCPUs (AMD EPYC).", "Together these used 51 vCPU-minutes."]}}